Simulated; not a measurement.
{"formula": "Ti2Pt2GaSb", "space_group": "I-42d", "property": "surface energy and band edges", "of": {"face": "(1 1 2)", "terminations": ["Ti, with Ti at 0.09 Å and 2 Pt at 0.92 Å beneath it as cut", "GaSb, with 2 Pt at 0.88 Å beneath it as cut"]}, "method": {"name": "r²SCAN on a slab, with HSE06 for the band edges that are marked so", "program": "dft", "known_error": "In our tests on ten faces, ionisation energies were on average 0.4 eV off in HSE06 and 0.8 in r²SCAN, and up to 1.1 and 1.7 too low (MgO), and seven faces' affinities 0.3 and 0.4 eV off on average, and up to 0.9 and 1.2; the surface energy is untested."}, "notes": ["The band edges given are the crystal's own.", "The surface stress is rough: in our test on one face of a metal, it went from 0.8 to 1.9 N/m with the mesh and the thickness.", "The cut breaks 9.4 Ti–Ga (2.96 to 3.04 Å), 9.4 Ti–Sb (3.04 to 3.11 Å), 6.2 Ti–Pt (2.56 to 2.71 Å), 3.1 Pt–Ga (2.60 Å) and 3.1 Pt–Sb (2.67 Å) bonds per nm², for the two new faces together.", "The slab's two sides differ, so its energy and stress are their means, and any pair of numbers is in the order of the terminations.", "The slab is bare and stoichiometric. A learned potential (PET-OMat) chose its cut and starting positions, from which r²SCAN relaxed it, with its middle held. A reconstruction may have been missed.", "The remaining notes are on the crystal's structure and ground state.", "In an intermetallic compound, boride, carbide or silicide of a transition metal, the gap in r²SCAN can be too wide as well as too narrow.", "With spin–orbit coupling a gap in r²SCAN is usually too narrow, so it needn't be nearer the real one than the gap without."], "caution": "Some of these results are doubtful; see the notes after them.", "values": {"mean_surface_energy_J_per_m2": 1.58, "ionisation_energy_eV": [3.87, 5.1], "electron_affinity_eV": [2.94, 4.18], "ionisation_energy_hse06_eV": [4.19, 5.22], "electron_affinity_hse06_eV": [2.77, 3.8], "work_function_eV": [3.61, 4.85], "mean_tensile_surface_stress_averaged_over_directions_N_per_m": 0.1, "outer_atoms_move_out_from_slab_middle_A": [{"Ti": -0.22}, {"Ga": -0.45, "Sb": -0.01}]}, "structure": {"cell": {"a": 6.087, "c": 12.15}, "sites": [["Ti", "8c", 0, 0, 0.2438], ["Pt", "8d", 0.2412, 0.25, 0.125], ["Ga", "4a", 0, 0, 0], ["Sb", "4b", 0, 0, 0.5]], "relaxed_in": "r²SCAN", "starting_structure": "a calculated one from the Open Quantum Materials Database", "slab": {"atoms": 60, "thickness_A": 17.6, "surface_cell": {"a": 7.45, "b": 8.61, "gamma": 90.0}}}, "ground_state": {"method": "r²SCAN", "program": "dft", "energy_above_hull_meV_per_atom": 0, "magnetic_order": "none"}, "notes_on_the_results": {"notes": ["The slab has no gap, because its faces have states of their own or charge passes between them. Moments or a larger reconstruction could open a gap and lower the energy.", "HSE06 was run on a mesh that is coarse for a slab with no gap, so its band edges are less sure.", "The surface stress isn't converged with thickness: a thinner slab gives 0.3 N/m.", "The values leave out spin–orbit coupling, which takes the crystal's gap from 0.92 to 0.81 eV, and can move both band edges."]}, "run_times": {"this_property": ["The learned potential PET-OMat, first guess at the structure, which DFT may not use (12 atoms): 7 s on 4 vCPUs (Intel Xeon).", "The learned potential PET-OMat, screening and relaxations of candidate slabs, 3 runs (at most 128 atoms): from 38 s (1 face) to 5.2 min (13 faces) on 16 vCPUs (AMD EPYC), summing to 6.8 min.", "r²SCAN single point, 21 runs: from 26 s (24 atoms, 20 k-points, cell with vacuum) to 6.6 min (60 atoms, 56 k-points, cell with vacuum) on 16 vCPUs, summing to 39 min.", "r²SCAN single point, 7 runs: from 47 s (12 atoms, 150 k-points) to 2.3 min (24 atoms, 105 k-points) on 4 vCPUs (Intel Xeon), summing to 9.2 min.", "r²SCAN relaxation in a fixed cell, 13 runs (cell with vacuum): from 33 s (24 atoms, 12 k-points, 6 steps) to 3.5 min (60 atoms, 25 k-points, 6 steps) on 16 vCPUs, summing to 15 min.", "HSE06 single point with band energies (12 atoms, 75 k-points, bands at 1 k-point): 46 s on 16 vCPUs (Intel Xeon).", "r²SCAN single point with band energies (12 atoms, 75 k-points, bands at 1 k-point): 20 s on 4 vCPUs (Intel Xeon).", "r²SCAN single point with band energies, 3 runs (cell with vacuum): from 77 s (36 atoms, 20 k-points, bands at 20 k-points) to 4.5 min (72 atoms, 15 k-points, bands at 14 k-points) on 16 vCPUs (Intel Xeon), summing to 9.8 min.", "HSE06 single point, 5 runs (cell with vacuum): from 2.5 min (24 atoms, 9 k-points) to 9.8 min (48 atoms, 6 k-points) on 16 vCPUs (Intel Xeon), summing to 25 min.", "Together these used 26 vCPU-hours.", "These runs were for 5 cuts of its faces together."]}}